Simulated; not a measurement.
{"formula": "Nb3Mn8Ga", "space_group": "P3m1", "property": "magnetic moments under pressure", "method": {"name": "r²SCAN, from cells of slightly less and more volume with the shape and atoms relaxed, at 0 K", "program": "dft", "known_error": "In our tests of r²SCAN on three strongly magnetic metals, the net moment's fall with pressure was within 12% of the measured one in two of them, but three times too small in YFe₂, and in 29 crystals whose d ln m/d ln V was 1 or more, another meta-GGA found no magnetic order in half, and typically differed by a factor of two in the rest."}, "notes": ["r²SCAN can give V, Cr or Mn moments that are too large, or that the real metal lacks, and may then make it far too soft. In one test, on ten metals in which a third or more of the atoms were of those elements and had at least 1 μB, three bulk moduli were 24 to 43% below the measured ones, and the rest within 18%.", "The remaining notes are on the crystal's structure and ground state.", "A non-collinear magnetic order, of which none was calculated, may be lower.", "r²SCAN can give a metal moments that are too large, or that the real one lacks, and can choose the wrong order."], "caution": "The crystal's structure or ground state is in some doubt; see the notes after the results.", "values": {"log_moment_slope_with_log_volume": 1.97, "hydrostatic_bulk_modulus_GPa": 88.5}, "structure": {"cell": {"a": 5, "c": 7.933}, "sites": [["Nb", "1a", 0, 0, 0], ["Nb", "1a", 0, 0, 0.3555], ["Nb", "1b", "1/3", "2/3", 0.5032], ["Mn", "1c", "2/3", "1/3", 0.4263], ["Mn", "1c", "2/3", "1/3", 0.9275], ["Mn", "3d", 0.4951, 0.5049, 0.1778], ["Mn", "3d", 0.8386, 0.1614, 0.6798], ["Ga", "1b", "1/3", "2/3", 0.866]], "relaxed_in": "r²SCAN", "starting_structure": "a calculated one, made by putting other elements into a structure from the Materials Project or the Crystallography Open Database and relaxing it with the learned potential PET-OMat"}, "ground_state": {"method": "r²SCAN", "program": "dft", "energy_above_hull_meV_per_atom": 66, "magnetic_order": "antiferromagnetic"}, "notes_on_the_results": {"notes": ["With 2% less and more volume (steps of 0.02 in ln V), and the shape and atoms relaxed, in the same magnetic order, the pressure changes by +1.85 and −1.69 GPa, which is a bulk modulus of 88.5 GPa. Each 1% of volume changes a by 0.37% and c by 0.26%.", "The integral of the spin density's size, which is 2.14 μB per atom, changes by −4.04% when squeezed and by +3.84% when stretched, so d ln m/d ln V is 1.97.", "The remaining notes are on the crystal's structure and ground state.", "In its magnetic order, a distortion strains the crystal by up to 1.4% and shifts atoms by up to 0.10 Å, which is averaged out in the structure that is given."]}, "run_times": {"this_property": ["r²SCAN relaxation in a fixed cell, 7 runs (24 atoms, 280 k-points, spin-polarised): from 3.5 min (4 steps) to 7.2 min (6 steps) on 16 vCPUs (Intel Xeon), summing to 32 min."]}}